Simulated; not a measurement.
{"formula": "TaVGaC", "space_group": "P-6m2", "property": "relaxed structure and formation energy", "method": {"name": "r²SCAN", "program": "dft", "known_error": "On magnetic metals in our tests, it missed measured formation enthalpies by 0.08 eV per atom and volumes by 2% on average. Its competing phases and elements may have used any of our builds. Put on one zero, their energies agreed within 0.13 meV per atom in nine of ten, but about one magnetic run in fifty ended in another state."}, "notes": ["A learned potential took the relaxation's first steps, and DFT finished it. No distortion of lower symmetry was looked for, except any that an order of spins or orbitals brings, so the crystal may be unstable against one.", "The values with spin–orbit coupling rest on a further run, with no atom moved and the spins started along c. All the others leave it out.", "The hull is built from a list of measured and predicted phases of these elements, in the same method. Most of those were relaxed by a learned potential and then loosely by DFT, which in a few left the potential's cell as it was.", "In our tests the cohesive energies of 22 transition metals missed by 0.4 eV per atom on average, and a compound carries its elements' errors in proportion.", "The states at the Fermi level are averaged over about 0.1 eV.", "A label such as Ga1 counts that element's sites, in the structure's order.", "The formation energy is relative to bcc Ta, bcc V, α-Ga and graphite.", "Our list of phases has no other structure of this formula, so none was compared."], "caution": "Some of these results are doubtful; see the notes after them.", "structure": {"cell": {"a": 3.033, "c": 13.13}, "sites": [["Ta", "2g", 0, 0, 0.3329], ["V", "2h", "1/3", "2/3", 0.1567], ["Ga", "1a", 0, 0, 0], ["Ga", "1d", "1/3", "2/3", 0.5], ["C", "2i", "2/3", "1/3", 0.2354]], "relaxed_in": "r²SCAN", "before_relaxation": {"source": "a calculated one from the Open Quantum Materials Database", "space_group": "P-6m2", "cell": {"a": 3.046, "c": 13.208}, "sites": [["Ta", "2g", 0, 0, 0.3318], ["V", "2h", "1/3", "2/3", 0.157], ["Ga", "1a", 0, 0, 0], ["Ga", "1d", "1/3", "2/3", 0.5], ["C", "2i", "2/3", "1/3", 0.2352]]}}, "values": {"formation_energy_eV_per_atom": -0.563, "energy_above_hull_meV_per_atom": 21, "cohesive_energy_eV_per_atom": 6.33, "band_gap_eV": 0.0, "states_at_fermi_level_per_eV_per_atom": 0.37, "unenhanced_sommerfeld_coefficient_mJ_per_K2_per_mol_of_atoms": 0.87, "density_g_per_cm3": 9.96, "volume_Å3_per_atom": 13.08, "magnetic_order": "antiferromagnetic", "kind_of_order_is_decided_in_this_method": false, "net_moment_μB_per_formula_unit": 0.0, "formation_energy_with_spin_orbit_eV_per_atom": -0.563, "band_gap_with_spin_orbit_eV": 0.0, "states_at_fermi_level_with_spin_orbit_per_eV_per_atom": 0.38, "dimensions_of_bonding": 3, "is_polar": false, "nearest_neighbours_Å": {"V–C": 2.03, "Ta–C": 2.17, "V–Ga": 2.7, "Ta–Ga": 2.81}, "neighbours": {"Ta": "3 C at 2.17 Å, 3 Ga at 2.81 Å, 3 V at 2.90 Å and 6 Ta at 3.03 Å", "V": "3 C at 2.03 Å, 3 Ga at 2.70 Å, 3 Ta at 2.90 Å and 6 V at 3.03 Å", "Ga1": "6 V at 2.70 Å and 6 Ga at 3.03 Å [anticuboctahedron]", "Ga2": "6 Ta at 2.81 Å and 6 Ga at 3.03 Å [anticuboctahedron]", "C": "3 V at 2.03 Å and 3 Ta at 2.17 Å [CV₃Ta₃ octahedron, angles 87 to 96°]"}, "lowest_mixture_of_other_formulas": [{"formula": "V2GaC", "space_group": "P6_3/mmc", "share_of_atoms": 0.405, "formation_energy_eV_per_atom": -0.586, "structure_is_from": "the Materials Project"}, {"formula": "Ta3GaC2", "space_group": "P6_3/mmc", "share_of_atoms": 0.393, "formation_energy_eV_per_atom": -0.64, "structure_is_by_analogy": true}, {"formula": "Ta3V2Ga3C", "space_group": "P6_3/mcm", "share_of_atoms": 0.161, "formation_energy_eV_per_atom": -0.511, "structure_is_from": "our own calculations"}, {"formula": "V2Ga5", "space_group": "P4/mbm", "share_of_atoms": 0.042, "formation_energy_eV_per_atom": -0.305, "structure_is_from": "the Materials Project"}], "energy_above_that_mixture_meV_per_atom": 21}, "notes_on_the_results": {"notes": ["Through its 3 C, Ta shares edges with 3 V, and corners with 6 Ta (Ta–C–Ta 89°) and 3 V. Through its 3 C, V shares edges with 3 Ta, and corners with 3 Ta and 6 V (V–C–V 96°). That count leaves out Ga.", "The magnetic order is undecided, since the lowest states are too close to rank with confidence. DFT often gives a metal weak moments that the real one lacks, so this one's may not be real."]}, "run_times": {"relaxation_and_ground_state": ["The learned potential PET-OMat, first guess at the structure, which DFT may not use (8 atoms): 11 s on 4 vCPUs (AMD EPYC).", "r²SCAN single point, 14 runs: from 8 s (8 atoms, 432 k-points, light settings) to 46 s (16 atoms, 288 k-points, spin-polarised, light settings) on 4 vCPUs, summing to 5.0 min.", "r²SCAN single point, 7 runs (spin-polarised): from 18 s (16 atoms, 216 k-points, light settings) to 65 s (32 atoms, 144 k-points, light settings) on 16 vCPUs, summing to 4.2 min.", "r²SCAN relaxation (8 atoms, 432 k-points, 6 steps): 13 s on 4 vCPUs (AMD EPYC).", "r²SCAN relaxation, 4 runs: from 11 s (8 atoms, 1,024 k-points, 4 steps) to 38 s (8 atoms, 1,024 k-points, spin-polarised, 5 steps) on 16 vCPUs, summing to 89 s.", "r²SCAN single point with band energies (16 atoms, 512 k-points, bands at 240 k-points, spin-polarised): 1.7 min on 16 vCPUs (Intel Xeon).", "r²SCAN single point with density of states (16 atoms, 120 k-points, 960-point k-mesh for the density of states, spin-polarised): 19 s on 16 vCPUs (AMD EPYC).", "r²SCAN+SOC single point with density of states (16 atoms, 120 k-points, 960-point k-mesh for the density of states): 1.8 min on 16 vCPUs (Intel Xeon).", "Together these used 2.9 vCPU-hours."]}}